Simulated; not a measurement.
{"formula": "Pd5Al3", "space_group": "Pbam", "property": "electric field gradients and quadrupole couplings", "method": {"name": "r²SCAN", "program": "dft", "known_error": "In our tests on 74 crystals, 83 quadrupole couplings of various elements lay typically 10% from the measured ones, and within 25% four times in five, though small ones can be far off."}, "notes": ["The gradients are for atoms at rest. Vzz is the tensor's principal value of largest size. A coupling is the size of eQVzz/h, for the isotope's tabulated quadrupole moment Q (Stone, IAEA, INDC(NDS)-0833, 2021). A site's number counts its element's sites in the structure's order."], "caution": "Some of these results are doubtful; see the notes after them.", "structure": {"cell": {"a": 5.376, "b": 10.51, "c": 4.045}, "sites": [["Pd", "2a", 0, 0, 0], ["Pd", "4g", 0.096, 0.2673, 0], ["Pd", "4h", 0.187, 0.6061, 0.5], ["Al", "2c", 0, 0.5, 0], ["Al", "4h", 0.1641, 0.8581, 0.5]], "relaxed_in": "r²SCAN", "starting_structure": "a calculated one from the Materials Project"}, "values": {"sites": {"Pd1": {"Vzz_1e21_V_per_m2": null}, "Pd2": {"Vzz_1e21_V_per_m2": null}, "Pd3": {"Vzz_1e21_V_per_m2": null}, "Al1": {"Vzz_1e21_V_per_m2": 1.7, "asymmetry": 0.72, "Vzz_axis": "at 59° to its shortest bond (to Pd)", "isotope": "27Al", "quadrupole_coupling_size_MHz": 6.01, "highest_NQR_line_MHz": 1.66}, "Al2": {"Vzz_1e21_V_per_m2": 0.98, "asymmetry": 0.2, "Vzz_axis": "at 82° to its shortest bond (to Pd)", "isotope": "27Al", "quadrupole_coupling_size_MHz": 3.46, "highest_NQR_line_MHz": 1.03}}}, "ground_state": {"method": "r²SCAN", "program": "dft", "energy_above_hull_meV_per_atom": 0, "magnetic_order": "none"}, "notes_on_the_results": {"notes": ["In 10²¹ V/m², Vzz comes out as −7.08 (asymmetry 0.56) at Pd1, −7.08 (asymmetry 0.35) at Pd2 and −4.11 (asymmetry 0.10) at Pd3. That isn't given as a value, since it's what is left of large parts that cancel, on which our codes have disagreed.", "By Löwdin's projections, Al1's p orbital along the axis of Vzz holds 0.70 electrons, and the two across it 0.79 each on average; Al2's p orbital along the axis of Vzz holds 0.69 electrons, and the two across it 0.73 each on average. These counts move charge from anions to cations, so they compare only between sites with like neighbours, and to about 0.03 electron. So small an imbalance says little about the gradient.", "The remaining notes are on the crystal's structure and ground state.", "Learned potentials relaxed some other structures of this formula and put them higher, and DFT didn't calculate them, so one may still be lower."]}, "run_times": {"this_property": ["r²SCAN single point with electric field gradients, 2 runs (16 atoms): 11 s (378 k-points) and 19 s (768 k-points) on 16 vCPUs (Intel Xeon).", "r²SCAN single point (16 atoms, 378 k-points): 23 s on 16 vCPUs (Intel Xeon).", "Together these used 14 vCPU-minutes."]}}